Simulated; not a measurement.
{"formula": "SrCa11", "space_group": "P6/mmm", "property": "orbital make-up of the electronic states", "method": {"name": "r²SCAN, with Löwdin's projections of the states", "program": "our DFT code", "known_error": "In our tests on 61 crystals, our DFT code and VASP agreed within 0.05 eV on a centre and 1 point on a share nine times in ten, but another choice of orbitals often changes a share by 10 to 60% of itself, and typically moves a centre by 0.1 eV, or by 0.3 for an early metal's d and 0.7 for a metal's p."}, "notes": ["Our DFT code projects the states on free atoms' orbitals, made orthogonal by Löwdin's method, and our own script averages over energy, so counts and shares are approximate."], "caution": "Some of these results are doubtful; see the notes after them.", "structure": {"cell": {"a": 12.675, "c": 3.846}, "sites": [["Sr", "1a", 0, 0, 0], ["Ca", "2c", "1/3", "2/3", 0], ["Ca", "3f", 0.5, 0, 0], ["Ca", "6m", 0.1755, 0.351, 0.5]], "relaxed_in": "r²SCAN", "starting_structure": "a calculated one from the Alexandria database"}, "values": {"shares_at_the_fermi_level_percent": null}, "ground_state": {"method": "r²SCAN", "program": "our DFT code", "energy_above_hull_meV_per_atom": 31, "magnetic_order": "ferromagnetic", "kind_of_order_is_decided_in_this_method": false}, "notes_on_the_results": {"notes": ["This analysis names no shell of its elements.", "A run for this analysis departs from the ground state's: a moment differs by 0.63 μB. So one of the two isn't converged, or they are in different states. For that reason its figures, which follow, don't count as the crystal's values. States at the Fermi level, per eV and per atom of each element: Sr 4d 0.834 and Ca 3d 0.622. So the states there are 8% Sr 4d, 62% Ca 3d and 30% in other orbitals. The d shells of Sr and Ca are wide enough to take in part of their neighbours' states, so their shares can be too high. All the states, of both spins, per eV and atom: 0.917 at the Fermi level. Below it they average 1.080 over 0.3 eV and 0.786 over 1.5 eV, and above it 1.552 and 1.469. Within 1.5 eV of the Fermi level, and averaged over about 0.1 eV, that density is highest (1.78) at +0.55 eV. It is lowest (0.52) at the lower end of that range.", "The remaining notes are on the crystal's structure and ground state.", "Another structure of this formula, one built by analogy with a form of SrCa₂Pb₉, in space group P4/mmm, lies 25 meV per atom below the crystal.", "DFT often gives a metal weak moments that the real one lacks, so this one's may not be real."]}, "run_times": {"this_property": ["Our DFT code, r²SCAN single point with density of states, 4 runs (12 atoms, 612-point k-mesh for the density of states, spin-polarised): from 70 s (144 k-points) to 2.2 min (350 k-points) on 16 vCPUs (Intel Xeon), summing to 7.2 min."]}}